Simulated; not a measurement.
{"material": "P6₃/mmc Ti₂AlC(0001) on I4/mcm Ir₃Si(101)", "family": "joints between two conductors", "design": {"substrate": "Ir3Si", "film": "Ti2AlC", "fit": 1}, "method": "One abrupt interface between two stoichiometric slabs in vacuum, at 0 K, with the film strained to the substrate. Each crystal was relaxed beforehand in r²SCAN+rVV10 in VASP. The learned potential PET-MAD ranked its faces and endings, and with D3 chose the arrangement, and but for a ferromagnet set the film's thinning and inner displacements and each slab's far face, which DFT holds as they are. r²SCAN+rVV10 in our DFT code (PAW, 480 eV, dipole correction) relaxed up to 6 Å on each side of the interface, and the same atoms of each slab alone, for up to three pairs of endings. The values are those of the pair with the highest work of separation less what its two cuts cost in the potential.", "check_against_measurements": {"summary": "The works were compared with published values for 30 pairs. The 6 pairs of solid elements, whose values rest on estimated surface energies, were 0.27 J/m² off (root mean square), but the 24 of a metal on a carbide, nitride or boride, mostly measured as liquid drops and then raised by 28% (the median by which the solid metals' calculated surface energies exceed their liquids' measured surface tensions), were 1.3 J/m² too high on average, and their differences hardly beat predicting none (1.15 against 1.26 J/m²). The work functions of 41 faces, nearly all of elements, were 0.31 eV off, and 0.11 eV too low on average. Works between other compounds, and the distance, are unchecked. About a fifth of the library was added after this comparison: most of its magnets, ordered alloys and semimetals, every crystal of over 24 atoms, and those with Pr, Nd or a noble gas.", "properties": {"work of separation": {"bar": "missed, with an error in a change of 1.18 J/m², against a bar of 0.45 and 1.44 for predicting no change", "least_change_taken_as_resolved": "1.45 J/m²"}, "contact potential": {"bar": "missed, with an error in a change of 0.41 eV, against a bar of 0.30 and 0.82 for predicting no change", "least_change_taken_as_resolved": "0.45 eV"}}}, "known_limit": "Where a line on other endings gives only their values, their warnings weren't printed. Such an ending may have a field, charge in its bands, next to no gap or rearranged atoms, as about half of those in a test of junctions did.", "warnings": ["Nothing tests whether the two crystals would react, or whether this interface could be grown. Other faces, endings or oxygen contents can give very different values."], "substrate": {"formula": "Ir3Si", "space_group": "I4/mcm", "lattice_lengths_A": [5.228, 5.228, 7.962], "face": "(101)", "cells_in_the_ending": 1, "outer_planes_before_relaxing": "Ir₂Si, Ir at 0.6 Å, Ir₂Si at 2.4 Å, Ir at 2.8 Å", "bare_work_function_eV": 5.16}, "film": {"formula": "Ti2AlC", "space_group": "P6_3/mmc", "lattice_lengths_A": [3.052, 3.052, 13.682], "face": "(0001)", "cells_in_the_ending": 1, "outer_planes_before_relaxing": "Ti, C at 1.1 Å, Ti at 2.3 Å", "bare_work_function_eV": 4.8}, "fit": "3 cells of Ti₂AlC(0001) on 1 of Ir₃Si(101), with [01-10] along [010], in 24.9 Å² and 48 atoms; the film is strained by +4.0% and −1.1% in the plane and −0.6% along its normal", "values": {"work_of_separation_J_per_m2": 6.23, "shortest_distance_across_A": 2.44, "contact_potential_eV": -0.36}, "standard_errors": {}, "definitions": {"work_of_separation_J_per_m2": "The energy to part the interface into two relaxed slabs, with the film still strained.", "shortest_distance_across_A": "The shortest distance between an atom of the substrate and one of the film.", "contact_potential_eV": "The film's work function less the substrate's, on the bare faces that join."}, "search": ["the learned potential PET-MAD, with D3's dispersion, relaxed 32 placings of 2 pairs of endings, and has a work of separation of 6.55 J/m² for this one", "Ir₃Si ends, before relaxing and in one cell of its face, in Ir₂Si, Ir at 0.6 Å, Ir₂Si at 2.4 Å, Ir at 2.8 Å", "Ti₂AlC ends, before relaxing and in one cell of its face, in Ti, C at 1.1 Å, Ti at 2.3 Å"], "other_endings": ["in the same DFT with Ti₂AlC ending in Al, Ti at 2.3 Å, which ranks 1.34 J/m² behind: contact potential −0.84 eV and work of separation 4.88 J/m²"], "bonding": "shortest distance across 2.44 Å (Ti–Ir, the film's atom first); contacts within 1.17 times their covalent radii and 0.7 Å of both atoms' shortest: Ti–Ir 28.1 per nm² at 2.44–3.04 Å, Ti–Si 12.1 per nm² at 2.84–2.95 Å", "structure": {"cell_A": [[5.228, 0.0, 0.0], [2.614, 4.762, 0.0], [0.0, 0.0, 38.4]], "symbols": "Ir Ir Si Ir Ir Ir Si Ir Ir Ir Si Ir Ir Ir Si Ir Ir Ir Si Ir Ir Ir Si Ir Al Ti C Ti Al Ti C Ti Al Ti C Ti Al Ti C Ti Al Ti C Ti Al Ti C Ti", "substrate_atoms": 24, "positions_from_the_learned_potential_A": [[1.62, 1.32, 6.93], [2.54, 4.02, 7.1], [5.36, 4.0, 6.99], [4.23, 1.87, 7.27], [6.2, 2.88, 9.0], [2.64, 0.68, 9.28], [5.23, 0.68, 9.12], [3.6, 3.25, 9.5], [6.9, 4.35, 11.11], [5.23, 2.14, 11.43], [2.6, 2.13, 11.4], [4.26, 4.69, 11.69], [3.58, 0.99, 13.3], [2.65, 3.56, 13.57], [5.19, 3.54, 13.61], [0.96, 1.39, 13.84], [4.25, 2.33, 15.54], [2.51, 0.19, 15.72], [5.3, 0.2, 15.83], [1.65, 2.85, 16.01], [3.64, 3.74, 17.82], [5.45, 1.63, 18.01], [2.56, 1.65, 17.92], [6.22, 4.37, 18.17], [3.36, 3.12, 31.47], [4.21, 1.53, 29.25], [2.46, 1.53, 28.1], [3.33, 3.12, 26.96], [4.19, 1.53, 24.73], [3.34, 3.13, 22.48], [2.47, 1.52, 21.38], [4.21, 1.51, 20.21], [5.97, 4.71, 31.47], [6.83, 3.12, 29.25], [5.08, 3.12, 28.1], [5.95, 4.71, 26.96], [6.8, 3.12, 24.73], [5.95, 4.7, 22.5], [5.07, 3.12, 21.35], [6.82, 3.11, 20.21], [5.97, 1.53, 31.47], [4.21, 4.71, 29.25], [7.69, 4.71, 28.1], [5.95, 1.53, 26.96], [4.19, 4.7, 24.73], [5.94, 1.53, 22.5], [7.7, 4.71, 21.36], [4.23, 4.75, 20.15]], "relaxed_positions_A": [[1.62, 1.32, 6.93], [2.54, 4.02, 7.1], [5.36, 4.0, 6.99], [4.23, 1.87, 7.27], [6.2, 2.88, 9.0], [2.64, 0.68, 9.28], [5.23, 0.68, 9.12], [3.6, 3.25, 9.5], [6.9, 4.35, 11.11], [5.23, 2.14, 11.43], [2.6, 2.13, 11.4], [4.26, 4.69, 11.69], [3.58, 0.99, 13.3], [2.64, 3.56, 13.57], [5.2, 3.56, 13.61], [0.96, 1.39, 13.86], [4.27, 2.38, 15.52], [2.53, 0.23, 15.76], [5.32, 0.24, 15.85], [1.68, 2.89, 16.01], [3.65, 3.74, 17.83], [5.45, 1.64, 18.02], [2.56, 1.65, 17.91], [6.25, 4.37, 18.21], [3.34, 3.14, 31.5], [4.19, 1.55, 29.28], [2.44, 1.55, 28.14], [3.31, 3.14, 27.0], [4.17, 1.55, 24.76], [3.34, 3.14, 22.5], [2.47, 1.54, 21.38], [4.21, 1.52, 20.21], [5.95, 4.72, 31.5], [6.81, 3.14, 29.28], [5.06, 3.14, 28.14], [5.92, 4.72, 27.0], [6.78, 3.13, 24.76], [5.95, 4.72, 22.52], [5.08, 3.14, 21.38], [6.81, 3.13, 20.22], [5.95, 1.55, 31.5], [4.19, 4.72, 29.28], [7.67, 4.72, 28.14], [5.92, 1.55, 27.0], [4.17, 4.72, 24.76], [5.95, 1.54, 22.51], [7.71, 4.72, 21.39], [4.24, 4.76, 20.16]], "largest_force_eV_per_A": 0.019}, "run_times": ["structure search with the learned potential PET-MAD and D3 (48 atoms): 104 s on 16 vCPUs (AMD EPYC).", "r²SCAN+rVV10 relaxation of a slab in our DFT code, 5 runs (24 to 48 atoms): 25 to 127 s each on 16 vCPUs (AMD EPYC, Intel Xeon).", "r²SCAN+rVV10 single point of a slab in our DFT code, 5 runs (24 to 48 atoms): 20 to 127 s each on 16 vCPUs (AMD EPYC, Intel Xeon)."]}